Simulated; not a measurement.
{"formula": "MnAuSb2", "space_group": "Pm", "property": "magnetocrystalline anisotropy and orbital moments", "method": {"name": "r²SCAN with spin–orbit coupling, in the projected form, by second variation, summed by tetrahedra", "program": "dft", "known_error": "On 20 ferromagnetic metals in our tests, given their measured structures and orders, it had the measured easy direction for 16 and the anisotropy constant within a factor of two for 10, but another order can reverse its sign. r²SCAN has no unique form for spins that can tilt. On 60 random magnets with small cells, in the DFT code but with smearing, older PAW data and coarser k-meshes, the spin–orbit part in its multicollinear form, which we trust less, differed from the projected form's by a median of 21%, and had the other sign for 6. In the projected form, second variation came within 10% of self-consistent runs for 56 of the 58 of those that had both."}, "notes": ["The anisotropy field is 2K/M, the magnetic hardness is √(K/μ₀M²), and the bound on the energy product is for a coercivity as large as that field.", "With so heavy an element, second variation can be a third off a self-consistent result.", "The anisotropy is for 0 K, and includes the dipolar energy. We haven't tested the orbital moments against measurements.", "An element's sites are numbered as they come in the structure.", "The remaining notes are on the crystal's structure and ground state.", "r²SCAN can give a metal moments that are too large, or that the real one lacks, and can choose the wrong order."], "caution": "The crystal's structure or ground state is in some doubt; see the notes after the results.", "structure": {"cell": {"a": 4.132, "b": 3.915, "c": 5.598, "beta": 104.08}, "sites": [["Mn", "1a", 0, 0, 0], ["Au", "1b", 0.3232, 0.5, 0.3833], ["Sb", "1a", 0.8514, 0, 0.4739], ["Sb", "1b", 0.4659, 0.5, 0.9068]], "relaxed_in": "r²SCAN", "starting_structure": "a calculated one from the Alexandria database"}, "values": {"anisotropy_constant_MJ_per_m3": 2.39, "anisotropy_energy_meV_per_magnetic_atom": 1.3, "easy_axis": "[0.30 0 1]", "hard_axis": "b", "direction_is_clear_of_the_k_point_error": true, "anisotropy_field_T": 12, "magnetic_hardness_parameter": 3.35, "bound_on_the_energy_product_kJ_per_m3": 53, "spin_magnetisation_T": 0.52, "orbital_moments_μB": {"spins along [0.30 0 1]": {"Mn": 0.031, "Sb1": 0.004, "Sb2": 0.02}, "spins along [1 0 0.02]": {"Mn": 0.013, "Sb1": -0.001, "Sb2": -0.004}}}, "ground_state": {"method": "r²SCAN", "program": "dft", "energy_above_hull_meV_per_atom": 117, "magnetic_order": "ferromagnetic"}, "notes_on_the_results": {"notes": ["Spin–orbit coupling is added to the collinear state by second variation. In r²SCAN the spin moments within atomic spheres are Mn 4.11, Sb1 −0.07, Sb2 −0.13 μB.", "The easiest direction is [0.30 0 1]. Spins along [1 0 0.02] cost 1.31 meV per magnetic atom more, and along b, the hardest, 1.72. The barrier between the first two is K = 2.39 MJ/m³, to within about 0.20 from the k-points and how they are summed.", "In meV per magnetic atom, the energy along [1 0 0.02] less that along [0.30 0 1] is made of +1.21 from spin–orbit coupling in second variation with smearing, +0.12 from removing the smearing and −0.02 from the dipolar fields between the atoms (without a sample's shape). Half the change in each element's spin–orbit energy is Mn +0.26, Au +0.31, Sb +0.46. That splits what two elements cause together equally between them, and would add up to the first part if second order were exact.", "Orbital moments are means over a site's atoms, projected on orthogonalised (Löwdin) atomic orbitals, in second variation, and positive where parallel to the atom's spin.", "The dipolar part is summed over the spin density of the run without spin–orbit coupling. It leaves out each atom's field on itself, taking an atom to be all the points that lie nearest to it.", "In its projected form, r²SCAN sees the spin density only along the direction that is being tested, so a tilt of the spins away from that direction has no exchange field.", "The finest k-mesh has 12,150 points. The directions' energies are summed on it by tetrahedra, which have no smearing but converge more slowly with the k-mesh. The density, the spin and orbital moments and the elements' shares have a Gaussian smearing of 0.1 eV. The PAW data and the cutoff, of 528 eV, are the defaults of the DFT code.", "The remaining notes are on the crystal's structure and ground state.", "The crystal's relaxation moved far from the starting structure."]}, "run_times": {"this_property": ["r²SCAN single point (4 atoms, 450 k-points, spin-polarised): 36 s on 4 vCPUs (Intel Xeon).", "NumPy and SciPy, dipolar sum over the spin density: 3 s on 4 vCPUs (Intel Xeon).", "r²SCAN single point with force-theorem magnetic anisotropy, continued from the converged state, 2 runs (4 atoms, 450 k-points, spin-polarised): 5.5 min (3,600-point k-mesh for the non-self-consistent bands) and 11 min (12,150-point k-mesh for the non-self-consistent bands) on 4 vCPUs (Intel Xeon).", "Together these used 68 vCPU-minutes."]}}